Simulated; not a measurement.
{"step": "CCC(C)O* → CCO* + C2*", "face": "Mo(321)", "about": "Part of a network of reactions for the thermal atomic layer deposition of Mo on itself. The slab was cut from the crystal at rev-vdW-DF2's lattice (a = 3.149 Å), and is 8.2 Å thick, with its lowest 45% of atoms held. It has narrow (110) terraces, between close-packed steps. In rev-vdW-DF2's tests of this slab with Cl, CO and an adatom, a finer k-mesh than the energies' moved an energy of adsorption by up to 0.02 eV (0.9%), a wider cell (where the site was the same) by 0.010 eV (0.5%), and more held layers by 0.007 eV (0.4%), where the percentages are of those energies' mean size.", "method": "Plane-wave PAW DFT in our DFT code. rev-vdW-DF2 made the structures and vibrations, from starts that learned potentials proposed, and r²SCAN+rVV10, optB88-vdW and RPBE are single points on those structures. optB88-vdW is close kin to rev-vdW-DF2, so their agreement shows little, and RPBE has no dispersion, so it binds large fragments too weakly. A star marks what is adsorbed. Each fragment is alone in its cell on a clean face, where a film that grows is crowded and rough. Energies are electronic, with no zero-point energy unless they say so. The slab is Mo66, with its lowest 30 atoms held, in a cell of 1.11 nm² by 22.5 Å, with a dipole correction. Its k-mesh is 2×2 shifted for structures and 3×3 for energies, which are extrapolated from a Gaussian smearing of 0.2 eV. Each energy had a search for lower electronic states. rev-vdW-DF2's also tested for a magnet, and the other methods have spin only where it found one. Wavenumbers are with the slab held still, so by the reduced mass the stretch of a bond to one of its atoms is too low, by up to about half where that atom is much the lighter. Reactants and products are each at their lowest found, and apart, from runs that aren't among those timed here. Atoms count as bonded within 1.22 times the sum of their covalent radii plus 0.1 Å, and hollows of different stacking aren't told apart.", "search": "The learned potential PET-MAD began 18 scans and 40 guesses with the bonds half made, and refined the lowest, which it also tried at 24 other places. Another learned potential climbed from 32 copies of the lowest tops. DFT tried 2 of the lowest paths, and a lower one may exist. Moves between sites and conformers are taken to be faster than the step. One calculator jumped between all these structures, which is the likely cause of any warning on its trajectory's energy.", "known_errors": ["Against 15 barriers of small molecules on Ru, Rh, Ir and NiAl, derived from measurements (three are those of functionals that match molecular beams, one of them RPBE), the mean absolute error was 0.41 eV (46% of the mean size) in rev-vdW-DF2, 0.50 (55%) in r²SCAN+rVV10, 0.35 (39%) in optB88-vdW and 0.16 (18%) in RPBE. On average rev-vdW-DF2 put the 7 from the gas 0.56 eV (77%) too low, the 5 splittings on the surface 0.29 eV (31%) too low and the 3 recombinations 0.28 eV (22%) too high. In rev-vdW-DF2, 29 differences between them of over 0.2 eV (0.87 on average) were 58% off, and 86% had the right sign. So rev-vdW-DF2 missed our pass mark (0.2 eV and 25%, with differences under 50% off and 85% right in sign). RPBE met it. Trends between faces are barely tested. No measured case had a halogen, a precursor or a large ligand, or was on Mo or a silicide.", "No measured case had B, Si, P, a bare cluster or a C–C scission, and the error in an energy of formation grows with each atom.", "A random 162 steps were searched again on PET-MAD alone, about three times as hard and from another seed. In rev-vdW-DF2 its top was over 0.1 eV lower (about 14% of a typical barrier) in 24, and that much higher in 11. Only 10 of the lower ones were converged saddles that lead to the products, and those were at most 0.5 eV lower.", "As a test of the program alone, VASP made r²SCAN+rVV10 single points on the same structures for 1099 steps of smaller fragments without spin. Its barriers differed from our DFT code's by a mean 0.004 eV (0.6% of their mean size), and by at most 0.03."], "outcome": "The top is a saddle that was converged on DFT's forces, with a negative curvature along its mode. DFT relaxations from its two sides gave the structures before and after it. Those could stop at 0.05 eV/Å, so either may be a shelf and no true minimum.", "top_above_the_reactants_eV": {"rev-vdW-DF2": 0.25, "r²SCAN+rVV10": 0.26, "optB88-vdW": 0.28, "RPBE": 0.23, "range": "0.05 eV, 20% of their mean size (0.03 eV without RPBE)"}, "reaction_energy_eV": {"rev-vdW-DF2": -0.47, "r²SCAN+rVV10": -0.58, "optB88-vdW": -0.48, "RPBE": -0.56, "range": "0.11 eV, 21% of their mean size (0.11 eV without RPBE)", "signs": "agree"}, "rates": {"about": "By transition-state theory, at kT/h over the highest in free energy of the top and the two sides, with no tunnelling, diffusion or count of equivalent paths. Where two fragments meet, a constant is per site, and is to be multiplied by both coverages. The adsorbate's atoms vibrate harmonically on a rigid slab, with imaginary modes and those under 50 cm⁻¹ raised to that, which understates the entropy of what is loosely bound.", "°C": [200, 300, 400], "forward": {"rev-vdW-DF2_zero_point_change_to_the_top_eV": -0.05, "rev-vdW-DF2_prefactor_over_the_top_at_300_°C_per_s": "1.1e+13", "log10_rate_constant_per_s": {"rev-vdW-DF2": [10.9, 11.3, 11.6], "r²SCAN+rVV10": [10.8, 11.2, 11.5], "optB88-vdW": [10.5, 11.0, 11.4], "RPBE": [11.1, 11.4, 11.7], "range": [0.6, 0.4, 0.3], "range_without_RPBE": [0.4, 0.3, 0.2]}}, "backward": {"rev-vdW-DF2_zero_point_change_to_the_top_eV": 0.0, "rev-vdW-DF2_prefactor_over_the_top_at_300_°C_per_s": "3.1e+12", "log10_rate_constant_per_s": {"rev-vdW-DF2": [4.9, 6.2, 7.1], "r²SCAN+rVV10": [3.6, 5.2, 6.2], "optB88-vdW": [4.4, 5.8, 6.8], "RPBE": [4.1, 5.6, 6.6], "range": [1.3, 1.0, 0.9], "range_without_RPBE": [1.3, 1.0, 0.9]}}}, "in_rev-vdW-DF2": {"apart": {"CCC(C)O*": "C to 3 Mo (×2); C to 2 Mo (×2); O to 2 Mo", "C2*": "C to 4 Mo; C to 3 Mo", "CCO*": "C to 3 Mo (×2); O to 2 Mo"}, "along_the_path": {"before": {"eV_against_the_top_on_the_structures_mesh": -0.26, "parting_C2–C3_Å": 1.51, "bonded": "C to 3 Mo (×2); C to 2 Mo (×2); O to 2 Mo"}, "top": {"eV_against_the_top_on_the_structures_mesh": 0.0, "parting_C2–C3_Å": 1.87, "bonded": "C to 3 Mo (×3); C to 2 Mo; O to 2 Mo"}, "after": {"eV_against_the_top_on_the_structures_mesh": -0.73, "parting_C2–C3_Å": 2.7, "bonded": "C to 4 Mo; C to 3 Mo (×3); O to 2 Mo"}}, "at_the_top": {"bonds_to_the_slab_Å": {"C1–Mo(s)": [2.07, 2.21, 2.35], "C2–Mo(s)": [2.11, 2.28, 2.4], "C3–Mo(s)": [2.16, 2.42], "C4–Mo(s)": [2.1, 2.15, 2.17], "O5–Mo(s)": [2.19, 2.23]}, "own_bonds_Å": {"C1–C2": 1.38, "C2–C3": 1.87, "C3–C4": 1.41, "C3–O5": 1.36}, "bader_charge_e": -2.85, "bader_charges_e": {"C1": -0.75, "C2": -0.6, "C3": 0.32, "C4": -0.76, "O5": -1.06}, "work_function_eV": {"clean": 4.45, "with_it": 4.74}, "d_band_centre_of_the_bonded_atoms_when_clean_eV": -0.19, "largest_move_of_a_slab_atom_Å": 0.19, "wavenumbers_cm-1": "379i 170 250 328 330 382 424 436 495 509 582 641 893 1229 1254", "structure_Å": "C1 0.00 0.00 0.29; C2 -1.25 -0.48 0.65; C3 -2.49 0.91 0.82; C4 -1.97 2.15 0.36; O5 -3.59 0.61 1.56; Mo(s) -1.06 -0.34 -1.62; Mo(s) 1.82 0.27 -0.65; Mo(s) -0.12 2.16 -0.63; Mo(s) -3.21 -0.97 0.04; Mo(s) -1.12 -2.79 0.02; Mo(s) -3.05 1.59 -1.43; Mo(s) -2.13 4.06 -0.59; Mo(s) -5.22 0.83 0.11"}}, "run_times": ["a search for a fragment's poses with the learned potential PET-MAD (71 atoms): 495 s on 16 vCPUs (AMD EPYC).", "a search for a step's saddles with the learned potential PET-MAD (71 atoms): 360 s on 16 vCPUs (AMD EPYC).", "rev-vdW-DF2 search for a saddle and its ends in our DFT code, with the learned potential PET-MAD choosing the steps (71 atoms): 444 s on 16 vCPUs (AMD EPYC).", "rev-vdW-DF2 relaxation of a slab in our DFT code (66 atoms): 29 s on 16 vCPUs (AMD EPYC).", "rev-vdW-DF2 single point on a slab in our DFT code, with a search for lower electronic states, 3 runs (66 to 71 atoms): 15 to 267 s each on 16 vCPUs (AMD EPYC).", "r²SCAN+rVV10 single point on a slab in our DFT code, with a search for lower electronic states, 2 runs (66 to 71 atoms): 109 to 141 s each on 16 vCPUs (AMD EPYC).", "optB88-vdW single point on a slab in our DFT code, with a search for lower electronic states, 2 runs (66 to 71 atoms): 31 to 131 s each on 16 vCPUs (AMD EPYC, Intel Xeon).", "RPBE single point on a slab in our DFT code, with a search for lower electronic states, 2 runs (66 to 71 atoms): 29 to 41 s each on 16 vCPUs (AMD EPYC).", "searches for saddles and their ends with a learned potential, and not DFT (71 atoms): 30 s on one shared H100.", "rev-vdW-DF2 force constants of an adsorbate by finite differences in our DFT code (71 atoms): 481 s on 16 vCPUs (AMD EPYC)."]}